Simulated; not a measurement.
{"formula": "Ni3InSnSe2", "space_group": "R-3m", "property": "Bader charges", "method": {"name": "r²SCAN, with Bader's analysis of the density", "program": "our DFT code", "known_error": "In our tests on over 100 crystals, our DFT code's and VASP's mean charges of an element differed by 0.01 e in the median, and by about 0.3 e at most, in perchlorates, where our DFT code's match a calculation with all the electrons."}, "notes": ["A Bader charge is not an oxidation state: in a salt it's usually smaller, and in an alloy it also counts how the atoms share the space.", "Our own script averages the atoms' charges, and gives any maximum of the density on a bond between two like atoms of a non-metal or metalloid to those atoms.", "Electrons between the atoms, as in an electride, count as an atom's unless the density has a maximum there.", "The values leave out spin–orbit coupling."], "values": {"mean_charges_e": {"Ni": -0.01, "In": 0.7, "Sn": 0.59, "Se": -0.63}, "mean_basin_volumes_Å3": {"Ni": 12.6, "In": 18.9, "Sn": 20.0, "Se": 21.5}}, "structure": {"cell": {"a": 5.442, "c": 13.991}, "sites": [["Ni", "9d", 0.5, 0, 0.5], ["In", "3a", 0, 0, 0], ["Sn", "3b", 0, 0, 0.5], ["Se", "6c", 0, 0, 0.2849]], "relaxed_in": "r²SCAN", "starting_structure": "a calculated one, made by putting other elements into a structure from the Materials Project or the Crystallography Open Database and relaxing it with the learned potential PET-OMat"}, "ground_state": {"method": "r²SCAN", "program": "our DFT code", "energy_above_hull_meV_per_atom": 64, "magnetic_order": "none"}, "run_times": {"this_property": ["Our DFT code, r²SCAN single point with Bader charges (7 atoms, 9×9×9 k-mesh): 23 s on 4 vCPUs (AMD EPYC)."]}}